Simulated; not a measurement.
{"material": "amorphous SiO₂/largely crystalline HfO₂ with an oxide layer of 50% Mo and 50% Yb", "family": "dipole layers between amorphous silica and largely crystalline hafnia", "design": {"dopant": "Yb", "codopant": "Mo", "share": 50}, "added_cations_1e14_per_cm2": {"Mo": 3.63, "Yb": 3.63}, "method": "Learned potentials made this structure. NEP89 quenched the two films, and PET-MAD relaxed them, and then, with every mass set to 25 u, melted the middle of the stack at 5000 K, held it at 3200 K for 4.5 ps, cooled it to 1400 K in 9 ps and then to 100 K, and relaxed it. r²SCAN in VASP at 420 eV (PAW, Γ point, dipole correction) then relaxed it for up to 12 steps, towards 0.12 eV/Å. Atoms tagged 0 stayed where the potentials put them, and those tagged 2 moved as one body. A threshold shift is the vacuum step of a blank, which is the same stack with a layer of HfO₂, less this stack's. The learned potential is poor for open 4f shells, so it melted Lu in place of Yb, and only the DFT relaxation tells the two apart. There Yb is trivalent, with its 4f electrons held in the core, so their levels are left out of the gap. Our DFT code has no PAW file of Eu, Gd or Yb with 4f in the core, so VASP calculated these cells. The undoped ones are our DFT code's.", "check_against_measurements": "This method missed its check: for six elements, differences between mean shifts were 0.32 V off, where 0.25 was allowed and predicting no change gives 0.44. That supports a large change's direction, and not its size. The other quantities are unchecked. No measured shift was compared for Mo. No measured shift was compared for Yb.", "limits": "There is no silicon channel, gate metal or fixed charge, and the layer was put at the interface by hand. The potentials have no explicit long-range electrostatics. PET-MAD's energies favour large dipoles more than r²SCAN's do, so it probably exaggerates differences between layers. The slab's free faces can set its gap. The melt's height is fixed by an assumed volume for each oxide, which the added thickness mostly repeats.", "note": "This is one small glass. Its step scatters from glass to glass by 0.6 to 1.2 V, depending on the layer, so only the mean of many is a prediction. A state's shares are of its weight inside VASP's PAW spheres, and another division would give other shares.", "zero_of_the_shifts": "The blank only adds HfO₂ to HfO₂, which should shift nothing, yet its vacuum step lies 0.26 ± 0.05 V from that of the stack with no layer, for an unknown cause. So the zero of these shifts is unsure by about that much, and those from the blank were mostly more negative than the measured ones. This layer's mean shift is negative from the blank and positive from the stack with no layer, so the calculation doesn't show which way it moves a threshold.", "threshold_shift_of_all_cells_V": {"mean": -0.118, "standard_error": 0.078, "cells": 128, "mean_from_the_stack_with_no_layer": 0.147}, "r2SCAN": {"vacuum_step_hafnia_less_silica_eV": -3.404, "slab_gap_eV": 1.339, "highest_filled_state_shares": {"O": 0.98, "Si": 0.01, "Hf": 0.0, "Yb": 0.01, "Mo": 0.0}, "lowest_empty_state_shares": {"O": 0.23, "Si": 0.01, "Hf": 0.03, "Yb": 0.03, "Mo": 0.69}, "threshold_shift_V": 1.476, "largest_force_left_eV_per_angstrom": 0.306, "dopants": {"Mo": {"effective_coordination_number": 3.93, "oxygen_bond_angstrom": 1.795, "share_of_its_oxygens_on_Si": 0.24, "share_of_its_oxygens_on_Hf": 0.29}, "Yb": {"effective_coordination_number": 4.61, "oxygen_bond_angstrom": 2.127, "share_of_its_oxygens_on_Si": 0.5, "share_of_its_oxygens_on_Hf": 0.44}}, "Si_O_Si_bridges": 41, "oxygens_on_one_Si": 14, "O_O_bonds": 0}, "structure_from_the_learned_potentials": {"cell_angstrom": [10.5, 10.5, 30.0], "elements": "O O O O Si O O Si Si Si O O Si O O O O Si Si O O O O O Si Si O Si O O O O O Si Si Si O Si Si Si Si O O O O O O Si O O O O O O O O O O Si Si Si O O Si O O Si O O O Si O O O O O Hf O O Hf O O O O Hf O O O O O O O Hf O Hf O Hf O O Hf O O Hf Hf Hf Hf O Hf Hf O O Hf O O Hf O O O O O O Hf Hf O Hf O O O O O Hf Hf Hf O O Hf O Hf O O Hf O O O O O O O O Yb O Yb Yb O Mo O O O O Yb Mo O O Mo O O O O O Mo", "tags": "10110100000110001001000101100101011111111000110110010101111011101001000121111222212212211111221112221112111221121212212121112112121222221221122211111111111111111111111111", "positions_angstrom": [[3.288, 7.489, 8.867], [8.428, 9.501, 7.438], [1.23, 2.711, 9.641], [9.054, 4.593, 13.12], [6.46, 1.243, 5.962], [5.04, 2.429, 14.923], [7.334, 5.438, 5.679], [0.918, 10.482, 6.476], [5.293, 10.36, 8.207], [8.407, 6.592, 6.137], [3.147, 2.494, 6.045], [7.824, 7.864, 17.585], [6.609, 8.024, 11.123], [2.041, 4.934, 6.015], [6.105, 4.55, 7.929], [6.341, 0.931, 7.554], [5.156, 10.415, 9.81], [0.314, 2.493, 8.289], [7.405, 8.448, 8.134], [1.82, 10.214, 10.068], [0.814, 1.424, 7.199], [8.409, 8.034, 5.307], [5.873, 8.886, 7.745], [4.838, 5.362, 9.996], [0.693, 5.272, 6.883], [5.17, 10.374, 11.458], [5.943, 4.196, 12.845], [3.574, 0.929, 6.09], [9.287, 2.164, 8.682], [5.163, 2.81, 9.755], [3.861, 0.274, 7.566], [5.312, 1.268, 12.214], [2.281, 0.068, 5.578], [0.615, 9.483, 9.275], [2.366, 4.143, 15.053], [10.391, 3.929, 13.588], [7.304, 6.868, 11.943], [1.788, 6.96, 9.349], [9.082, 1.169, 10.0], [9.504, 2.563, 16.183], [2.253, 10.403, 11.617], [7.872, 6.982, 7.63], [10.147, 10.115, 5.528], [5.003, 0.852, 5.292], [6.377, 9.403, 11.944], [0.618, 7.969, 9.824], [0.218, 3.897, 7.548], [5.165, 3.954, 14.219], [3.68, 4.616, 14.245], [9.927, 5.966, 6.112], [1.153, 6.205, 8.111], [5.025, 7.662, 10.868], [7.592, 0.254, 5.302], [2.151, 1.501, 11.846], [3.555, 4.084, 8.056], [7.604, 1.221, 10.478], [2.273, 4.694, 16.622], [5.6, 9.43, 19.033], [0.969, 2.412, 11.228], [6.264, 4.364, 6.297], [3.99, 6.708, 10.15], [9.739, 10.226, 9.622], [2.466, 6.26, 10.693], [4.898, 4.13, 8.969], [10.012, 1.72, 11.245], [6.743, 2.852, 5.847], [3.355, 4.049, 6.43], [0.861, 3.6, 12.337], [0.94, 9.397, 7.68], [4.732, 4.597, 5.742], [8.635, 9.6, 5.829], [7.421, 8.358, 9.746], [4.535, 9.547, 22.893], [8.465, 2.552, 19.091], [5.849, 1.086, 20.251], [3.288, 2.484, 18.895], [7.128, 2.588, 20.648], [7.304, 0.801, 24.652], [2.006, 9.545, 22.686], [0.764, 2.547, 24.275], [7.303, 7.803, 24.664], [8.632, 5.999, 19.18], [7.303, 4.296, 24.658], [4.86, 4.301, 24.701], [4.275, 0.541, 19.039], [4.86, 7.795, 24.703], [4.539, 2.549, 22.887], [8.365, 7.888, 20.911], [8.371, 0.818, 21.045], [8.44, 4.295, 21.062], [3.133, 4.263, 20.985], [0.992, 9.614, 15.392], [6.008, 2.548, 24.281], [9.782, 9.547, 22.895], [0.457, 5.728, 16.692], [2.652, 7.967, 16.808], [9.725, 4.238, 19.407], [4.861, 0.8, 24.703], [7.254, 6.056, 22.703], [6.007, 9.547, 24.284], [10.202, 1.369, 17.028], [3.08, 7.789, 21.119], [9.73, 0.884, 19.258], [0.758, 6.048, 24.277], [1.926, 2.554, 20.6], [1.717, 9.499, 20.597], [0.619, 5.606, 18.688], [3.42, 7.798, 23.172], [6.003, 6.048, 24.284], [0.598, 0.741, 20.75], [9.018, 10.273, 12.971], [8.667, 7.799, 23.186], [0.619, 4.299, 20.873], [7.253, 9.549, 22.699], [7.068, 6.073, 20.545], [4.537, 6.05, 22.884], [10.116, 4.301, 24.706], [6.23, 4.48, 15.344], [2.057, 7.801, 24.65], [5.96, 4.218, 20.598], [9.783, 6.051, 22.891], [1.761, 6.017, 20.541], [7.032, 9.591, 20.545], [3.166, 0.761, 20.905], [3.423, 4.299, 23.169], [3.099, 9.336, 19.147], [0.601, 2.587, 19.052], [2.01, 2.55, 22.686], [5.726, 6.253, 19.034], [2.057, 4.295, 24.643], [4.486, 7.763, 19.569], [3.425, 0.798, 23.17], [8.671, 4.3, 23.184], [10.116, 0.799, 24.704], [9.786, 2.551, 22.892], [0.762, 9.545, 24.276], [3.151, 6.21, 19.136], [8.674, 0.799, 23.181], [2.056, 0.796, 24.64], [7.88, 2.268, 16.16], [9.504, 7.912, 19.07], [2.007, 6.054, 22.691], [10.114, 7.796, 24.708], [7.259, 2.554, 22.697], [9.981, 2.708, 14.648], [9.022, 9.345, 15.438], [0.934, 4.881, 14.557], [0.579, 7.753, 20.422], [9.798, 7.708, 13.466], [1.807, 2.291, 17.206], [3.695, 9.803, 11.906], [6.401, 2.648, 11.314], [4.403, 4.503, 19.183], [5.882, 7.837, 21.009], [10.206, 9.349, 13.698], [9.172, 6.155, 15.634], [1.204, 9.658, 12.64], [0.045, 7.71, 17.196], [8.517, 9.725, 19.114], [7.446, 5.733, 13.59], [6.12, 2.611, 16.433], [5.417, 1.209, 17.262], [2.622, 0.316, 17.254], [8.336, 7.769, 15.922], [0.535, 9.704, 18.677], [5.867, 3.682, 17.772], [2.204, 2.577, 15.192], [9.907, 3.949, 17.018], [6.941, 7.488, 14.929], [1.596, 9.281, 17.0]]}, "structure_after_r2SCAN": {"cell_angstrom": [10.5, 10.5, 30.0], "elements": "O O O O Si O O Si Si Si O O Si O O O O Si Si O O O O O Si Si O Si O O O O O Si Si Si O Si Si Si Si O O O O O O Si O O O O O O O O O O Si Si Si O O Si O O Si O O O Si O O O O O Hf O O Hf O O O O Hf O O O O O O O Hf O Hf O Hf O O Hf O O Hf Hf Hf Hf O Hf Hf O O Hf O O Hf O O O O O O Hf Hf O Hf O O O O O Hf Hf Hf O O Hf O Hf O O Hf O O O O O O O O Yb O Yb Yb O Mo O O O O Yb Mo O O Mo O O O O O Mo", "tags": "10110100000110001001000101100101011111111000110110010101111011101001000121111222212212211111221112221112111221121212212121112112121222221221122211111111111111111111111111", "positions_angstrom": [[3.312, 7.477, 8.86], [8.428, 9.501, 7.438], [1.263, 2.668, 9.626], [9.506, 4.965, 13.241], [6.46, 1.243, 5.962], [5.551, 2.513, 14.934], [7.334, 5.438, 5.679], [0.918, 10.482, 6.476], [5.293, 10.36, 8.207], [8.407, 6.592, 6.137], [3.147, 2.494, 6.045], [8.436, 8.012, 17.692], [6.615, 8.093, 11.116], [2.041, 4.934, 6.015], [6.105, 4.55, 7.929], [6.341, 0.931, 7.554], [5.165, 10.429, 9.819], [0.314, 2.493, 8.289], [7.405, 8.448, 8.134], [1.952, 10.139, 10.05], [0.814, 1.424, 7.199], [8.409, 8.034, 5.307], [5.873, 8.886, 7.745], [4.853, 5.363, 10.002], [0.693, 5.272, 6.883], [5.238, 10.478, 11.46], [6.469, 4.241, 12.867], [3.574, 0.929, 6.09], [9.287, 2.164, 8.682], [5.171, 2.815, 9.766], [3.861, 0.274, 7.566], [5.419, 1.392, 12.184], [2.281, 0.068, 5.578], [0.681, 9.483, 9.279], [2.853, 4.312, 14.985], [10.804, 4.169, 13.579], [7.366, 6.974, 11.95], [1.808, 6.95, 9.343], [9.107, 1.199, 10.012], [10.042, 2.763, 16.202], [2.312, 10.379, 11.599], [7.872, 6.982, 7.63], [10.147, 10.115, 5.528], [5.003, 0.852, 5.292], [6.412, 9.464, 11.959], [0.644, 7.968, 9.824], [0.218, 3.897, 7.548], [5.639, 4.006, 14.201], [4.182, 4.727, 14.179], [9.927, 5.966, 6.112], [1.153, 6.205, 8.111], [5.044, 7.676, 10.892], [7.592, 0.254, 5.302], [2.03, 1.438, 11.893], [3.555, 4.084, 8.056], [7.616, 1.139, 10.452], [2.825, 4.889, 16.549], [6.223, 9.662, 19.028], [0.976, 2.46, 11.216], [6.264, 4.364, 6.297], [4.017, 6.719, 10.154], [9.868, 10.291, 9.727], [2.494, 6.283, 10.71], [4.898, 4.13, 8.969], [9.938, 1.946, 11.249], [6.743, 2.852, 5.847], [3.355, 4.049, 6.43], [1.094, 3.707, 12.262], [0.94, 9.397, 7.68], [4.732, 4.597, 5.742], [8.635, 9.6, 5.829], [7.434, 8.395, 9.746], [5.132, 9.782, 22.837], [9.098, 2.776, 19.092], [6.468, 1.32, 20.219], [3.886, 2.703, 18.869], [7.741, 2.826, 20.602], [7.9, 1.035, 24.597], [2.603, 9.78, 22.631], [1.36, 2.782, 24.219], [7.9, 8.038, 24.608], [9.303, 6.225, 19.226], [7.9, 4.53, 24.603], [5.457, 4.536, 24.645], [4.908, 0.775, 19.027], [5.457, 8.03, 24.648], [5.136, 2.784, 22.832], [8.98, 8.139, 20.884], [8.977, 1.055, 21.019], [9.052, 4.506, 21.038], [3.751, 4.498, 20.944], [1.422, 9.784, 15.278], [6.605, 2.782, 24.226], [10.379, 9.781, 22.84], [1.03, 5.918, 16.691], [3.275, 8.295, 16.669], [10.357, 4.45, 19.403], [5.458, 1.034, 24.648], [7.852, 6.29, 22.648], [6.604, 9.782, 24.229], [10.769, 1.567, 17.034], [3.703, 8.02, 21.078], [10.35, 1.1, 19.246], [1.355, 6.282, 24.222], [2.549, 2.781, 20.564], [2.335, 9.72, 20.538], [1.26, 5.786, 18.67], [4.017, 8.032, 23.117], [6.6, 6.283, 24.229], [1.226, 0.958, 20.724], [9.335, 10.682, 13.264], [9.264, 8.034, 23.13], [1.242, 4.526, 20.862], [7.85, 9.784, 22.644], [7.692, 6.301, 20.503], [5.134, 6.284, 22.829], [10.713, 4.536, 24.65], [6.639, 4.595, 15.377], [2.654, 8.035, 24.595], [6.585, 4.459, 20.569], [10.38, 6.286, 22.836], [2.372, 6.244, 20.49], [7.646, 9.827, 20.507], [3.783, 1.004, 20.894], [4.02, 4.533, 23.114], [3.74, 9.589, 19.127], [1.212, 2.8, 19.054], [2.607, 2.785, 22.631], [6.349, 6.482, 19.018], [2.654, 4.529, 24.588], [5.111, 8.0, 19.542], [4.022, 1.032, 23.114], [9.268, 4.534, 23.128], [10.714, 1.034, 24.648], [10.383, 2.786, 22.836], [1.359, 9.78, 24.221], [3.771, 6.456, 19.096], [9.271, 1.033, 23.126], [2.654, 1.03, 24.585], [8.427, 2.452, 16.222], [10.12, 8.173, 19.06], [2.604, 6.289, 22.635], [10.711, 8.03, 24.652], [7.856, 2.788, 22.642], [10.428, 2.952, 14.654], [9.453, 9.581, 15.673], [1.44, 5.07, 14.499], [1.209, 7.969, 20.399], [9.645, 7.935, 13.703], [2.361, 2.507, 17.189], [3.777, 9.914, 11.986], [6.555, 2.716, 11.219], [5.03, 4.733, 19.15], [6.508, 8.06, 20.973], [10.4, 9.516, 13.83], [9.715, 6.34, 15.809], [1.253, 9.542, 12.586], [0.717, 7.919, 17.229], [9.122, 9.97, 19.102], [7.802, 5.969, 13.591], [6.659, 2.79, 16.433], [5.912, 1.387, 17.267], [3.068, 0.518, 17.216], [8.793, 7.92, 15.974], [1.119, 9.91, 18.684], [6.494, 3.838, 17.821], [2.658, 2.753, 15.158], [10.519, 4.126, 17.044], [7.306, 7.598, 15.136], [2.092, 9.488, 16.888]]}, "run_times": ["melt and quench of 2 cells with the learned potential PET-MAD, 64 runs (170 atoms): 2,215 to 4,688 s each on 4 vCPUs (AMD EPYC, Intel Xeon).", "r²SCAN relaxation in VASP, 128 runs (170 atoms): 1,305 to 7,396 s each on 16 vCPUs (AMD EPYC, Intel Xeon).", "HSE06 single point in VASP, 4 runs (170 atoms): 1,923 to 3,424 s each on 16 vCPUs (AMD EPYC, Intel Xeon)."]}